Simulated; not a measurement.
{"formula": "Bi2TeS2", "space_group": "R-3m", "property": "relaxed structure and formation energy", "method": {"name": "r²SCAN+rVV10", "program": "dft", "known_error": "On layered crystals in our tests, it missed measured formation enthalpies by 0.08 eV per atom and volumes by 1.9% on average. Its competing phases and elements may have used one too. Put on one zero, their energies agreed within 0.13 meV per atom in nine of ten, but about one magnetic run in fifty ended in another state."}, "notes": ["The values with spin–orbit coupling rest on a further run, with no atom moved. All the others leave it out. In our tests on four compounds of Pb, formation energies lay 0.12 eV per atom below measured enthalpies on average without the coupling, and 0.03 below with it.", "The hull is built from a list of measured and predicted phases of these elements, in the same method. Most of those were relaxed by a learned potential and then loosely by DFT, which in a few left the potential's cell as it was.", "Without spin–orbit coupling, which lowers free atoms of Tl, Pb, Bi and Po, the cohesive energy is too high.", "The formation energy is relative to rhombohedral Bi, trigonal Te and orthorhombic S₈.", "Our list of phases has no other structure of this formula, so none was compared.", "Its two gaps alone don't show whether spin–orbit coupling has inverted the bands.", "Without spin–orbit coupling, the gap in r²SCAN+rVV10 of a compound of Pb, Bi or Po can be far wider than the real one, as it is in PbTe and Bi₂Te₃.", "With spin–orbit coupling a gap in r²SCAN+rVV10 is usually too narrow, unless the bands are inverted, so it needn't be nearer the real one than the gap without."], "values": {"formation_energy_eV_per_atom": -0.309, "energy_above_hull_meV_per_atom": 87, "cohesive_energy_eV_per_atom": 3.06, "band_gap_eV": 1.4, "gap_is_direct": false, "least_direct_gap_eV": 1.48, "density_g_per_cm3": 7.0, "volume_Å3_per_atom": 28.93, "magnetic_order": "none", "formation_energy_with_spin_orbit_eV_per_atom": -0.192, "band_gap_with_spin_orbit_eV": 0.37, "least_direct_gap_with_spin_orbit_eV": 0.37, "dimensions_of_bonding": 2, "is_polar": false, "nearest_neighbours_Å": {"Bi–S": 2.75, "Bi–Te": 3.23}, "neighbours": {"Bi": "3 S at 2.75 Å and 3 Te at 3.23 Å [BiS₃Te₃ octahedron, angles 80 to 98°]", "Te": "6 Bi at 3.23 Å", "S": "3 Bi at 2.75 Å"}, "lowest_mixture_of_other_formulas": [{"formula": "Bi2S3", "space_group": "Pnma", "share_of_atoms": 0.5, "formation_energy_eV_per_atom": -0.454, "structure_is_from": "the Materials Project"}, {"formula": "Bi2Te2S", "space_group": "R-3m", "share_of_atoms": 0.5, "formation_energy_eV_per_atom": -0.339, "structure_is_from": "the Materials Project"}], "energy_above_that_mixture_meV_per_atom": 87}, "structure": {"cell": {"a": 4.156, "c": 29.013}, "sites": [["Bi", "6c", 0, 0, 0.4077], ["Te", "3a", 0, 0, 0], ["S", "6c", 0, 0, 0.2127]], "relaxed_in": "r²SCAN+rVV10", "before_relaxation": {"source": "a calculated one from the Open Quantum Materials Database", "space_group": "R-3m", "cell": {"a": 4.18, "c": 31.794}, "sites": [["Bi", "6c", 0, 0, 0.4023], ["Te", "3a", 0, 0, 0], ["S", "6c", 0, 0, 0.2219]]}}, "notes_on_the_results": {"notes": ["DFT reaches this structure both by itself and after a learned potential has taken the relaxation's first steps. No distortion of lower symmetry was looked for, except any that an order of spins or orbitals brings, so the crystal may be unstable against one.", "Through its 3 Te and 3 S, Bi shares edges with 9 Bi, and corners with 3 Bi (Bi–Te–Bi 180°).", "The strongest bonds, judged by their lengths, form layers, and the shortest contact between those is S–S at 3.59 Å.", "No moments survive from a start with parallel spins.", "The band gap is indirect, from a point near k = (0, 0.06, 1.28) to a point near k = (0, 0.14, 1.16). At their nearest, the two edges' k-points lie 0.16 Å⁻¹ apart. The least direct gap lies at a point near k = (0, 0.14, 1.27). Here k is in the reciprocal axes of the conventional cell."]}, "run_times": {"relaxation_and_ground_state": ["The learned potential PET-MAD, first guess at the structure, which DFT may not use (5 atoms): 12 s on 4 vCPUs (Intel Xeon).", "r²SCAN+rVV10 single point, 3 runs (5 atoms): from 5 s (49 k-points) to 9 s (100 k-points, spin-polarised) on 4 vCPUs (AMD EPYC), summing to 22 s.", "r²SCAN+rVV10 relaxation, 3 runs (5 atoms): from 6 s (49 k-points, 2 steps) to 11 s (100 k-points, 7 steps) on 4 vCPUs (AMD EPYC), summing to 27 s.", "r²SCAN+rVV10 relaxation (5 atoms, 338 k-points, 5 steps): 9 s on 16 vCPUs (AMD EPYC).", "r²SCAN+rVV10 single point with band energies, 4 runs (5 atoms, 100 k-points): from 7 s (bands at 60 k-points) to 11 s (bands at 76 k-points) on 4 vCPUs (AMD EPYC), summing to 36 s.", "r²SCAN+rVV10+SOC single point with band energies (5 atoms, 49 k-points, bands at 10 k-points): 8 s on 4 vCPUs (AMD EPYC).", "r²SCAN+rVV10+SOC single point with band energies (5 atoms, 49 k-points, with a search for the band edges over many further k-points): 6 s on 16 vCPUs (AMD EPYC).", "Together these used 11 vCPU-minutes."]}}